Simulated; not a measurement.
{"material": "amorphous Al₆₄B₂₃Si₁₃ oxide", "family": "silicate glasses and oxynitrides", "design": {"base": "Al", "second": "B", "second_percent": 23, "third": "Si", "third_percent": 13, "fourth": null, "fourth_percent": 0, "nitrogen": 0}, "nominal_atomic_percent": {"Al": 24.95, "B": 8.97, "O": 61.01, "Si": 5.07}, "method": "One cell of this glass, which learned potentials quenched from the melt and DFT then relaxed. One cell's values scatter about the glass's. Springs kept the hot anions from pairing. So fast a quench leaves more disorder than a real glass has, and the composition may really crystallise or unmix. VASP then calculated the cells in r²SCAN+rVV10 at one k-point, without spin. A cell counts as relaxed if no force is over 0.15 eV/Å. A learned potential proposes how the ions follow a strain or a field, and directions in which it slides are pinned. That can leave one cell's modulus a fifth too high. The moduli are Voigt's averages, an upper bound. Neighbours are counted within 1.32 times the cation's usual distance to its three nearest anions, and their means are over the cations. The mean bond length averages each kind of bond's median. The formation energy is from the elements' crystals and molecules, whose runs had their own cutoff and k-meshes, with no correction. The electrons' responses are plain r²SCAN's. The spectrum is of independent electrons on a finer mesh, with the empty bands raised by HSE06's shift. Tauc's line is fitted where α is 30,000 to 200,000 per cm, and no gap is given where it ends well below the cells' lowest transitions. The index is at 633 nm, from ε∞ in a finite field, with that spectrum's dispersion.", "check_against_measurements": {"summary": "Against measurements on dense films and bulk glasses of oxides and oxynitrides, this method's mean error, and its root-mean-square error in a change, were: density 1% low and 5% (45 cases); Young's modulus 18% low and 21% (29 cases); index 1% high and 3% (34 cases); dielectric constant κ 3% low and 37% (76 cases); Tauc gap 13% low and 23% (31 cases, and 1 with no value). Over amorphous materials of all sorts, they were 1% high and 2% for 50 bond lengths, and 1% high and 13% for 53 coordination numbers. No formation energy or thermal conductivity was compared.", "properties": {"density": {"bar": "met", "least_change_taken_as_resolved": "12%"}, "Young's modulus": {"bar": "missed, with an error in a change of 21% (23% among films), against a bar of 11% and 64% for predicting no change", "least_change_taken_as_resolved": "26%"}, "refractive index": {"bar": "missed, with an error in a change of 4.1% among films, against a bar of 3.5% and 19% for predicting no change", "least_change_taken_as_resolved": "7%"}, "dielectric constant κ": {"bar": "missed, with an error in a change of 37% (45% among films), against a bar of 15% and 90% for predicting no change", "least_change_taken_as_resolved": "57%"}, "Tauc gap": {"bar": "missed, with an error in a change of 23%, against a bar of 9% and 39% for predicting no change", "least_change_taken_as_resolved": "26%"}, "mean bond length": {"bar": "missed, with an error in a change of 2.7% among films, against a bar of 2% and 22% for predicting no change", "least_change_taken_as_resolved": "4%"}, "mean coordination number": {"bar": "missed, with an error in a change of 13% (15% among films), against a bar of 10% and 69% for predicting no change", "least_change_taken_as_resolved": "17%"}}}, "atoms_in_the_cell": {"Al": 25, "B": 9, "O": 61, "Si": 5}, "density_g_per_cm3": 2.694, "youngs_modulus_gpa": 107.558, "mean_coordination": 4.026, "mean_bond_length_angstrom": 1.692, "formation_energy_ev_per_atom": -3.013, "bulk_modulus_gpa": 76.008, "shear_modulus_gpa": 42.542, "failures": [], "structure_from_the_learned_potential": {"cubic_cell_side_angstrom": 10.524, "positions_angstrom": {"Al": [[8.435, 3.032, 1.016], [0.974, 3.968, 2.075], [3.942, 2.038, 6.035], [10.273, 4.907, 9.587], [2.944, 9.745, 4.645], [7.757, 10.198, 5.723], [4.189, 9.936, 1.917], [6.575, 6.249, 4.363], [5.957, 3.588, 2.966], [3.559, 4.934, 4.219], [1.797, 3.296, 7.564], [3.751, 6.147, 1.689], [4.447, 1.537, 8.72], [9.512, 7.931, 9.203], [9.901, 2.525, 7.741], [6.756, 0.302, 0.234], [1.07, 6.78, 0.418], [2.076, 1.275, 0.593], [8.684, 6.21, 6.854], [9.814, 0.899, 1.523], [6.981, 1.513, 7.61], [6.274, 5.085, 0.173], [0.135, 3.267, 4.565], [6.006, 9.297, 8.393], [3.073, 2.032, 3.426]], "B": [[7.036, 7.711, 10.439], [8.012, 4.142, 8.852], [3.386, 8.032, 0.629], [10.382, 0.207, 9.425], [5.925, 6.629, 7.011], [5.663, 9.06, 4.132], [3.239, 10.003, 9.36], [7.889, 2.3, 4.765], [9.885, 8.673, 6.575]], "O": [[0.447, 0.784, 0.123], [2.848, 6.842, 0.192], [8.189, 1.231, 0.852], [6.124, 6.831, 0.413], [3.992, 7.902, 1.858], [2.949, 2.009, 7.493], [2.722, 4.686, 7.672], [5.344, 1.92, 7.087], [8.279, 7.27, 10.206], [0.029, 4.786, 3.49], [3.062, 0.839, 9.794], [4.44, 10.087, 8.552], [0.506, 3.504, 8.767], [3.508, 9.278, 0.161], [6.944, 3.909, 1.487], [2.85, 0.685, 2.091], [0.909, 8.162, 1.397], [9.761, 5.914, 5.578], [0.683, 8.625, 6.771], [6.718, 9.068, 10.068], [0.58, 5.115, 0.736], [2.702, 5.173, 2.666], [8.174, 2.868, 8.027], [3.187, 9.203, 6.235], [0.445, 2.99, 6.311], [3.185, 0.958, 4.83], [4.432, 9.578, 3.669], [10.229, 0.924, 8.303], [6.02, 7.653, 7.846], [2.777, 5.962, 5.337], [5.762, 7.724, 4.184], [4.516, 2.843, 9.945], [4.562, 4.877, 0.79], [5.313, 5.156, 3.634], [8.932, 5.13, 8.19], [3.742, 3.287, 4.778], [9.091, 7.844, 7.462], [10.051, 2.708, 1.706], [0.222, 6.692, 9.413], [2.724, 7.2, 7.751], [2.099, 9.465, 8.738], [6.62, 9.915, 4.495], [9.085, 2.642, 4.268], [4.853, 5.861, 6.773], [8.815, 3.966, 10.126], [4.441, 2.82, 2.297], [5.63, 0.171, 1.475], [6.333, 1.136, 9.279], [1.623, 9.123, 3.767], [6.72, 2.68, 4.197], [7.032, 6.242, 6.172], [9.813, 9.546, 9.638], [9.271, 9.392, 5.65], [10.059, 7.493, 3.436], [2.306, 3.05, 0.9], [7.882, 1.464, 5.898], [6.729, 4.567, 9.121], [7.09, 10.197, 7.352], [10.017, 10.088, 2.551], [8.048, 5.809, 3.591], [1.458, 2.786, 3.451]], "Si": [[0.386, 8.751, 2.825], [9.603, 6.053, 3.979], [3.939, 3.337, 0.782], [3.223, 5.955, 6.884], [2.191, 8.658, 7.344]]}}, "structure_relaxed_by_dft": {"cubic_cell_side_angstrom": 10.518, "positions_angstrom": {"Al": [[8.428, 3.032, 1.025], [0.977, 3.965, 2.067], [3.945, 2.042, 6.032], [10.263, 4.898, 9.581], [2.946, 9.74, 4.639], [7.748, 10.195, 5.726], [4.176, 9.932, 1.915], [6.574, 6.239, 4.369], [5.946, 3.593, 2.974], [3.549, 4.94, 4.219], [1.786, 3.283, 7.558], [3.753, 6.145, 1.689], [4.452, 1.541, 8.715], [9.509, 7.919, 9.204], [9.887, 2.52, 7.724], [6.753, 0.307, 0.238], [1.076, 6.766, 0.408], [2.074, 1.282, 0.588], [8.685, 6.201, 6.85], [9.806, 0.899, 1.521], [6.979, 1.513, 7.609], [6.27, 5.083, 0.179], [0.138, 3.26, 4.554], [6.011, 9.284, 8.398], [3.075, 2.033, 3.425]], "B": [[7.039, 7.708, 10.454], [7.998, 4.146, 8.848], [3.38, 8.029, 0.62], [10.375, 0.203, 9.418], [5.931, 6.615, 7.024], [5.666, 9.062, 4.136], [3.238, 10.002, 9.35], [7.88, 2.303, 4.766], [9.878, 8.661, 6.566]], "O": [[0.45, 0.778, 0.123], [2.851, 6.83, 0.184], [8.181, 1.235, 0.854], [6.124, 6.829, 0.436], [3.985, 7.901, 1.856], [2.946, 2.003, 7.487], [2.706, 4.677, 7.642], [5.346, 1.924, 7.082], [8.286, 7.267, 10.225], [0.032, 4.779, 3.481], [3.065, 0.848, 9.784], [4.444, 10.072, 8.545], [0.498, 3.497, 8.758], [3.497, 9.279, 0.158], [6.932, 3.906, 1.492], [2.845, 0.691, 2.086], [0.914, 8.148, 1.388], [9.763, 5.909, 5.573], [0.684, 8.627, 6.755], [6.722, 9.068, 10.075], [0.579, 5.105, 0.73], [2.698, 5.168, 2.662], [8.162, 2.869, 8.023], [3.193, 9.184, 6.224], [0.443, 2.985, 6.301], [3.203, 0.956, 4.825], [4.426, 9.56, 3.663], [10.22, 0.928, 8.299], [6.041, 7.636, 7.864], [2.784, 5.995, 5.327], [5.786, 7.727, 4.218], [4.527, 2.849, 9.934], [4.565, 4.875, 0.796], [5.304, 5.16, 3.638], [8.927, 5.128, 8.189], [3.735, 3.295, 4.78], [9.097, 7.827, 7.462], [10.048, 2.705, 1.702], [0.225, 6.679, 9.4], [2.715, 7.197, 7.759], [2.09, 9.474, 8.724], [6.609, 9.94, 4.491], [9.076, 2.651, 4.268], [4.848, 5.857, 6.787], [8.801, 3.967, 10.13], [4.438, 2.82, 2.301], [5.614, 0.178, 1.469], [6.33, 1.133, 9.274], [1.624, 9.128, 3.756], [6.706, 2.688, 4.206], [7.032, 6.223, 6.172], [9.806, 9.534, 9.629], [9.25, 9.37, 5.638], [10.06, 7.486, 3.43], [2.309, 3.054, 0.891], [7.883, 1.463, 5.902], [6.714, 4.582, 9.114], [7.085, 10.188, 7.352], [10.003, 10.072, 2.54], [8.044, 5.808, 3.583], [1.463, 2.786, 3.444]], "Si": [[0.388, 8.743, 2.815], [9.603, 6.046, 3.971], [3.945, 3.336, 0.779], [3.218, 5.958, 6.88], [2.186, 8.655, 7.334]]}}, "run_times": ["melt and quench on the learned potential PET-MAD-S 1.6 (with VASP's single points, to correct its pressure), 6 runs (100 atoms): 5,108 to 8,740 s each on 4 vCPUs (AMD EPYC).", "r²SCAN+rVV10 relaxation in VASP, 6 runs (100 atoms): 196 to 379 s each on 16 vCPUs (AMD EPYC, Intel Xeon).", "r²SCAN response to a field in VASP, 4 runs (100 atoms): 389 to 1,151 s each on 16 vCPUs (AMD EPYC, Intel Xeon).", "r²SCAN response to a field in VASP (again, by damped steps, as the Born charges had missed their sum rule) (100 atoms): 684 s on 16 vCPUs (Intel Xeon).", "r²SCAN+rVV10 force constants in VASP, 4 runs (100 atoms): 245 to 569 s each on 16 vCPUs (AMD EPYC, Intel Xeon).", "r²SCAN+rVV10 elastic constants in VASP, 6 runs (100 atoms): 462 to 749 s each on 16 vCPUs (AMD EPYC, Intel Xeon).", "HSE06 levels in VASP, 4 runs (100 atoms): 75 to 111 s each on 16 vCPUs (Intel Xeon).", "r²SCAN optical spectrum in VASP, 4 runs (100 atoms): 291 to 443 s each on 16 vCPUs (Intel Xeon)."]}